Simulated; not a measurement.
{"formula": "La12AgAl3", "space_group": "P4/mmm", "property": "relaxed structure and formation energy", "method": {"name": "r²SCAN", "program": "dft", "known_error": "On alloys and other crystals with few anions or none in our tests, it missed measured formation enthalpies by 0.05 eV per atom and volumes by 1.5% on average. Its competing phases and elements may have used any of our builds. Put on one zero, their energies agreed within 0.13 meV per atom in nine of ten, but about one magnetic run in fifty ended in another state."}, "notes": ["A learned potential took the relaxation's first steps, and DFT finished it. No distortion of lower symmetry was looked for, except any that an order of spins or orbitals brings, so the crystal may be unstable against one.", "The hull is built from a list of measured and predicted phases of these elements, in the same method. Most of those were relaxed by a learned potential and then loosely by DFT, which in a few left the potential's cell as it was.", "In our tests the cohesive energies of 22 transition metals missed by 0.4 eV per atom on average, and a compound carries its elements' errors in proportion.", "The states at the Fermi level are averaged over about 0.1 eV.", "A label such as La1 counts that element's sites, in the structure's order.", "The formation energy is relative to double hcp La, fcc Ag and fcc Al.", "Our list of phases has no other structure of this formula, so none was compared."], "values": {"formation_energy_eV_per_atom": -0.169, "energy_above_hull_meV_per_atom": 59, "cohesive_energy_eV_per_atom": 3.97, "band_gap_eV": 0.0, "states_at_fermi_level_per_eV_per_atom": 1.27, "unenhanced_sommerfeld_coefficient_mJ_per_K2_per_mol_of_atoms": 3.0, "density_g_per_cm3": 6.21, "volume_Å3_per_atom": 31.01, "magnetic_order": "none", "dimensions_of_bonding": 3, "is_polar": false, "nearest_neighbours_Å": {"La–Al": 3.47, "La–La": 3.48, "La–Ag": 3.53}, "neighbours": {"La1": "4 Ag at 3.53 Å and 8 La at 3.56 Å [cuboctahedron]", "La2, La3 and La5": "8 La at 3.48 to 3.54 Å and 4 Al at 3.53 to 3.55 Å [cuboctahedron]", "La4": "2 Al at 3.47 Å, 8 La (2 at 3.48, 4 at 3.53 and 2 at 3.56 Å) and 2 Ag at 3.56 Å [cuboctahedron]", "Ag": "12 La (4 at 3.53 and 8 at 3.56 Å) [cuboctahedron]", "Al1 and Al2": "12 La at 3.47 to 3.55 Å [cuboctahedron]"}, "lowest_mixture_of_other_formulas": [{"formula": "La3Al", "space_group": "P6_3/mmc", "share_of_atoms": 0.75, "formation_energy_eV_per_atom": -0.259, "structure_is_from": "the Materials Project"}, {"formula": "La2Ag", "space_group": "Pnma", "share_of_atoms": 0.188, "formation_energy_eV_per_atom": -0.181, "structure_is_by_analogy": true}, {"formula": "La", "share_of_atoms": 0.062}], "energy_above_that_mixture_meV_per_atom": 59}, "structure": {"cell": {"a": 4.986, "c": 19.955}, "sites": [["La", "1a", 0, 0, 0], ["La", "1b", 0, 0, 0.5], ["La", "2g", 0, 0, 0.2492], ["La", "4i", 0, 0.5, 0.1272], ["La", "4i", 0, 0.5, 0.3751], ["Ag", "1c", 0.5, 0.5, 0], ["Al", "1d", 0.5, 0.5, 0.5], ["Al", "2h", 0.5, 0.5, 0.2483]], "relaxed_in": "r²SCAN", "before_relaxation": {"source": "a calculated one from the Alexandria database", "space_group": "P4/mmm", "cell": {"a": 4.973, "c": 19.997}, "sites": [["La", "1a", 0, 0, 0], ["La", "1b", 0, 0, 0.5], ["La", "2g", 0, 0, 0.2514], ["La", "4i", 0, 0.5, 0.1288], ["La", "4i", 0, 0.5, 0.3752], ["Ag", "1c", 0.5, 0.5, 0], ["Al", "1d", 0.5, 0.5, 0.5], ["Al", "2h", 0.5, 0.5, 0.2493]]}}, "notes_on_the_results": {"notes": ["No lower state came from starting with parallel or opposed spins."]}, "run_times": {"relaxation_and_ground_state": ["The learned potential PET-MAD, first guess at the structure, which DFT may not use (16 atoms): 13 s on 4 vCPUs (AMD EPYC).", "r²SCAN single point, 15 runs (16 atoms): from 15 s (100 k-points, light settings) to 93 s (64 k-points, spin-polarised, light settings) on 4 vCPUs (AMD EPYC), summing to 15 min.", "r²SCAN single point, 6 runs: from 21 s (16 atoms, 64 k-points, spin-polarised, light settings) to 48 s (32 atoms, 32 k-points, spin-polarised, light settings) on 16 vCPUs (AMD EPYC), summing to 3.6 min.", "r²SCAN relaxation (16 atoms, 98 k-points, 6 steps): 21 s on 16 vCPUs (AMD EPYC).", "r²SCAN single point with band energies (16 atoms, 98 k-points, bands at 75 k-points): 31 s on 16 vCPUs (AMD EPYC).", "Together these used 2.2 vCPU-hours."]}}